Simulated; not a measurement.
{"formula": "Rb4MgCl6", "space_group": "R-3c", "property": "effective masses", "method": {"name": "r²SCAN+rVV10 without spin–orbit coupling or phonons, as the bare bands' conductivity masses, averaged over each edge's carriers at 300 K", "program": "The DFT code and BoltzTraP2 26.3.1", "known_error": "We have no test on bands as narrow as its holes', whose masses depend strongly on the functional, and whose real carriers often hop as small polarons, while in our tests the electrons' masses of 12 semiconductors were 8% off HSE06's."}, "notes": ["A carrier's mass is the harmonic mean over directions.", "The distance to the next band is the least at one k-point, among the states within 0.1 eV of the edge.", "A density-of-states mass gives the effective density of states at 300 K, and can lie under the conductivity mass where a band isn't parabolic.", "Coordinates of k are in the reciprocal axes of the conventional cell.", "The remaining notes are on the crystal's structure and ground state.", "The gap of a halide in r²SCAN+rVV10 is typically 25 to 35% too narrow, by our tests."], "caution": "Some of these results are doubtful; see the notes after them.", "values": {"electron_mass_mₑ": 0.45, "electron_masses_by_direction_mₑ": {"in the ab plane": 0.46, "along c": 0.43}, "electron_density_of_states_mass_mₑ": 0.44, "effective_density_of_conduction_states_at_300_K_per_cm3": 7.3e+18, "conduction_bottom_at": "Γ", "distance_to_the_next_conduction_band_eV": 1.0, "hole_mass_mₑ": 25, "hole_masses_by_direction_mₑ": {"in the ab plane": 20, "along c": 47}, "hole_density_of_states_mass_mₑ": 22, "effective_density_of_valence_states_at_300_K_per_cm3": 2.5e+21, "valence_top_at": "zone-boundary point k = (0, 0.5, 1)", "distance_to_the_next_valence_band_eV": 0.0}, "structure": {"cell": {"a": 12.202, "c": 15.452}, "sites": [["Rb", "6a", 0, 0, 0.25], ["Rb", "18e", 0.3688, 0, 0.25], ["Mg", "6b", 0, 0, 0], ["Cl", "36f", 0.0245, 0.1813, 0.405]], "relaxed_in": "r²SCAN+rVV10", "starting_structure": "a calculated one from the Alexandria database"}, "ground_state": {"method": "r²SCAN+rVV10", "program": "dft", "energy_above_hull_meV_per_atom": 0, "magnetic_order": "none"}, "notes_on_the_results": {"notes": ["A check of the slopes at some points suggests that the interpolation makes the holes about 9% too heavy."]}, "run_times": {"this_property": ["r²SCAN+rVV10 single point with band energies, 5 runs (22 atoms, 3×3×3 k-mesh): from 12 s (bands at 16 k-points) to 65 s (bands at 320 k-points) on 16 vCPUs, summing to 3.0 min.", "BoltzTraP2, band interpolation and Boltzmann transport (22 atoms, 15 bands, 241 irreducible k-points): 4 s on 4 vCPUs (AMD EPYC).", "Together these used 48 vCPU-minutes."]}}